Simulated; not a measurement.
{"formula": "Sr2ZrVO6", "space_group": "P-1", "property": "lattice thermal conductivity", "of": {"temperature_K": 600}, "method": {"name": "the phonons' Boltzmann equation with three-phonon, four-phonon and isotope scattering but none by spins, and wave-like tunnelling between branches, on forces from r²SCAN+U", "program": "The DFT code, phono3py 4.13 and FourPhonon 1.3, with our own scripts for the force constants", "known_error": "Our test against measurement left out runs that failed such a check."}, "notes": ["The crystal is taken as perfectly ordered, and any mixing of its elements on one kind of site, as in a solid solution, would usually lower the conductivity, and greatly if their masses differ widely.", "The forces are those of the antiferromagnetic state that was calculated, at 0 K. Heat that the spins carry is left out, and so is their scattering of phonons. That scattering would lower the lattice's part, above all where the spins are disordered. In our test at 300 K, MnF₂, MnO and MnTe, and NiO and Fe₂O₃ with a U, came out at 0.7 to 1.4 times their measured conductivities, but Cr₂O₃ at 3.4 times.", "An element's sites are numbered in the order in which the structure lists them.", "Wavevectors q are in the reciprocal axes of the conventional cell.", "The remaining notes are on the crystal's structure and ground state.", "The crystal's structure is within 0.1 Å of space group C2/m.", "r²SCAN+U can choose the wrong magnetic order, or give one to a crystal that really has none.", "A U can give moments to a compound with one d electron that really has none, as it does the metal SrVO₃, and VO₂, whose ions really pair.", "With a U, an order of the d orbitals can distort a crystal far more than it really does."], "caution": "Some of these results are doubtful; see the notes after them.", "values": {"conductivity_W_per_m_K": null}, "structure": {"cell": {"a": 5.59, "b": 5.599, "c": 5.637, "alpha": 119.17, "beta": 119.09, "gamma": 91.09}, "sites": [["Sr", "2i", 0.2512, 0.7506, 0.5016], ["Zr", "1a", 0, 0, 0], ["V", "1e", 0.5, 0.5, 0], ["O", "2i", 0.2234, 0.3024, 0.9963], ["O", "2i", 0.2581, 0.2577, 0.5115], ["O", "2i", 0.2957, 0.7832, 0.9998]], "relaxed_in": "r²SCAN+U (U = 1 eV on V)", "starting_structure": "a calculated one from the Materials Project"}, "ground_state": {"method": "r²SCAN+U", "program": "dft", "energy_above_hull_meV_per_atom": 21, "magnetic_order": "antiferromagnetic"}, "notes_on_the_results": {"notes": ["Those differ slightly, which adds to the error of any difference between the runs, and can by itself fail a check.", "The conductivity isn't settled, since the fitted force constants miss the cubic forces by 33.5%, where the limit is 25%. That is a failure of the fit, which in a magnet or a metal can come of the electrons changing their state as the atoms move.", "Its phonons' widths are on average 8.3% of their frequencies, where we trust this perturbation theory only up to 8%. The solution itself came to 2.30 W/(m K), as a mean over directions. That and the figures below may be far off, and count as no values. In our tests, crystals that were too anharmonic mostly came out at 0.4 to 0.9 times their measured conductivities, but CuI at 4 times. The force constants were fitted to the forces in 70 randomly displaced supercells, with Born charges found by perturbation theory with PBEsol+U, on the crystal as relaxed in that, with a U of 2.4 eV on V.", "By direction, the solution came to 2.20 W/(m K) along a, 2.23 along b and 2.40 along c, and its principal values are 2.06, 2.37 and 2.46. The lowest lies 42° from a.", "The heat capacity is 3.08 MJ/(m³ K). In displacements as large as classical thermal motion's, the cubic forces are 21% of the harmonic ones. The strongest bonds set that figure, which says little of a loosely held atom. Over all the modes, most of which carry little heat, the phonons' widths are on average 8.3% of their frequencies. Four-phonon collisions make 16% of the scattering of those that carry the heat.", "Half of the heat is carried by phonons below 157 cm⁻¹, and nine tenths below 370, in a spectrum that reaches 820. Half is carried by free paths of over 1.1 nm, in modes that hold 9.2% of the heat capacity. Half is carried by phonons that are faster than 2.8 km/s, and half by those that live longer than 0.48 ps. These medians follow whichever modes still carry the heat, so more scattering can raise them.", "By frequency, in steps of 50 cm⁻¹ from zero, the shares of the heat are 14, 22, 10, 19, 9, 7, 6, 5 and 2%, with 4% above 450. By branch, counted from the lowest at each wavevector, the first 6 carry 12, 16, 8, 4, 2 and 2%, and the other 24 together 56%.", "These are the 8 modes with the largest shares of the heat on this mesh of 1,089 wavevectors, each with its number of equivalent wavevectors, its frequency, speed and lifetime, and their joint share: branch 3 at q = (0, 1/11, 0), ×2, 48 cm⁻¹, 7.0 km/s, 3.0 ps, 1.1%; branch 3 at q = (1/11, 0, 0), ×2, 48 cm⁻¹, 6.9 km/s, 2.6 ps, 0.9%; branch 2 at q = (1/11, 0, 0), ×2, 27 cm⁻¹, 4.0 km/s, 7.1 ps, 0.9%; branch 2 at q = (0, 0, 1/9), ×2, 39 cm⁻¹, 3.9 km/s, 7.7 ps, 0.8%; branch 2 at q = (1/11, −1/11, 0), ×2, 31 cm⁻¹, 3.7 km/s, 7.5 ps, 0.8%; branch 3 at q = (0, 0, 1/9), ×2, 67 cm⁻¹, 6.7 km/s, 2.2 ps, 0.7%; branch 1 at q = (0, 1/11, 0), ×2, 27 cm⁻¹, 4.2 km/s, 5.2 ps, 0.7%; branch 3 at q = (0, 1/11, −1/9), ×2, 53 cm⁻¹, 6.5 km/s, 1.9 ps, 0.7%. The modes nearest Γ also stand for the longer waves that the mesh misses, so their shares, and those of the lowest frequencies, depend on the mesh. The four-phonon rates are sampled at random, so the lifetime and share of a mode that is scattered mostly that way can be far off.", "It would be 12% higher without four-phonon scattering, the same with one isotope of each element, and 1% lower by relaxation times, which treat every collision as resisting the flow. Tunnelling between modes gives 40% of it, or 0.93 W/(m K), which is left out of the shares of the heat above. Our own correction for the longest sound waves, which phono3py's mesh samples poorly, gives 4% of the conductivity. In grains of 100 nm, whose walls scatter every phonon, it is 2.24 W/(m K), or 97% as much. That includes 0.93 W/(m K) of tunnelling, which was calculated again with the walls' scattering added to the modes' widths. Of the heat in those grains, tunnelling aside, half is carried below 162 cm⁻¹ and nine tenths below 374, and the lowest three branches carry 33%. With tunnelling, the conductivity within such a grain is 2.15 W/(m K) along a, 2.18 along b and 2.35 along c. Tunnelling isn't calculated again for the mean values without four-phonon scattering and with one isotope of each element, but is held at 0.93 W/(m K).", "By the fitted force constants, the lowest optical mode at Γ is 50 cm⁻¹, with 91% of its kinetic energy on O (50% on O2 and 32% on O1); and the lowest mode of the waves that double the cell, at q = (1/2, 1/2, 0), is 57 cm⁻¹, with 77% of its kinetic energy on O (39% on O2 and 38% on O1) and 23% on Sr. A mode can be low because its atoms are heavy, so these shares needn't show which atom is held most loosely.", "At 600 K its phonons are strongly damped. Heat then also shifts their frequencies, which is left out, and can change the value by a third or more.", "A separate calculation of its harmonic spectrum, by frozen waves, found no imaginary mode at its own wavevectors.", "The remaining notes are on the crystal's structure and ground state.", "The crystal's relaxation began in space group Fm-3m with 10 atoms in the primitive cell, and didn't keep that symmetry."]}, "run_times": {"this_property": ["Drawing of randomly displaced supercells: 3 s on 4 vCPUs (Intel Xeon).", "r²SCAN+U single point, 72 runs (spin-polarised): from 37 s (60 atoms, 2×2×2 k-mesh) to 7.4 min (100 atoms, 6 k-points) on 16 vCPUs (AMD EPYC), summing to 2.4 h.", "r²SCAN+U single point, with its SCF unconverged, 2 runs (spin-polarised): 12 min (100 atoms, 6 k-points) and 16 min (80 atoms, 12 k-points) on 16 vCPUs (AMD EPYC).", "r²SCAN+U single point, 2 runs (spin-polarised): 21 min (80 atoms, 12 k-points) and 38 min (100 atoms, 6 k-points) on 32 vCPUs.", "PBEsol+U single point, 4 runs (20 atoms, spin-polarised): from 11 s (24 k-points, light settings) to 26 s (36 k-points) on 4 vCPUs (AMD EPYC), summing to 69 s.", "PBEsol+U single point (20 atoms, 192 k-points, spin-polarised): 28 s on 16 vCPUs (AMD EPYC).", "PBEsol+U search for the lowest filling of the orbitals, 2 runs (20 atoms, 12 k-points, spin-polarised, light settings): 7 to 87 s each on 4 vCPUs (AMD EPYC).", "PBEsol+U relaxation, 2 runs (20 atoms, spin-polarised): 27 s (150 k-points, 2 steps) and 58 s (72 k-points, 14 steps) on 16 vCPUs (AMD EPYC).", "PBEsol+U single point with band energies, 2 runs (20 atoms, 150 k-points, spin-polarised): 32 s (bands at 75 k-points) and 47 s (bands at 275 k-points) on 16 vCPUs (AMD EPYC).", "PBEsol+U DFPT permittivity and Born charges with their ground state (20 atoms, 96 k-points, further k-points of its own for the field's response, spin-polarised): 2.9 min on 16 vCPUs (AMD EPYC).", "phono3py and FourPhonon, phonon Boltzmann transport with three-phonon scattering and randomly sampled four-phonon processes, after a fit of force constants to given forces (10 atoms, 1,089 three-phonon q-points): 15 min on 16 vCPUs (AMD EPYC).", "Together these used 83 vCPU-hours."]}}